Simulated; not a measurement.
{"formula": "C13H15Cl2NO2", "space_group": "P-1", "property": "effective masses", "method": {"name": "r²SCAN+rVV10 without spin–orbit coupling or phonons, as the bare bands' conductivity masses, averaged over each edge's carriers at 300 K", "program": "The DFT code and BoltzTraP2 26.3.1"}, "notes": ["A carrier's mass is the harmonic mean over directions.", "The distance to the next band is the least at one k-point, among the states within 0.1 eV of the edge.", "A density-of-states mass gives the effective density of states at 300 K, and can lie under the conductivity mass where a band isn't parabolic.", "Values are capped at 50 mₑ. A heavier mass is only rough, and the interpolation's noise can make it far too light.", "Coordinates of k are in the reciprocal axes of the conventional cell.", "The remaining notes are on the crystal's structure and ground state.", "In a crystal of molecules, the gap in r²SCAN+rVV10 was typically 35 to 45% narrower than by G₀W₀ in our tests."], "caution": "The crystal's structure or ground state is in some doubt; see the notes after the results.", "values": {"electron_mass_mₑ": 3.9, "electron_masses_by_direction_mₑ": {"at 15° from [1−1−1]": 2.3, "at 13° from [111]": 3.2, "at 8° from [01−1]": "over 50"}, "electron_density_of_states_mass_mₑ": 4.4, "effective_density_of_conduction_states_at_300_K_per_cm3": 2.3e+20, "conduction_bottom_at": "zone-boundary point k = (0.5, 0, 0)", "distance_to_the_next_conduction_band_eV": 0.4, "hole_mass_mₑ": 11, "hole_masses_by_direction_mₑ": {"at 10° from [1−1−1]": 5.9, "at 17° from the normal to the bc plane": 11, "at 10° from [01−1]": "over 50"}, "hole_density_of_states_mass_mₑ": 9.1, "effective_density_of_valence_states_at_300_K_per_cm3": 6.9e+20, "valence_top_at": "zone-boundary point k = (0.5, −0.5, 0.5)", "distance_to_the_next_valence_band_eV": 0.26}, "structure": {"cell": {"a": 7.443, "b": 9.094, "c": 10.233, "alpha": 101.29, "beta": 97.43, "gamma": 100.67}, "sites": [["C", "2i", 0.1373, 0.1206, 0.3487], ["C", "2i", 0.1183, 0.3565, 0.2926], ["C", "2i", 0.1798, 0.0638, 0.2253], ["C", "2i", 0.1587, 0.3046, 0.1665], ["C", "2i", 0.1928, 0.1563, 0.1296], ["C", "2i", 0.234, 0.1039, -0.0034], ["C", "2i", 0.2645, 0.9623, 0.952], ["C", "2i", 0.3019, 0.8999, 0.8197], ["C", "2i", 0.3226, 0.7471, 0.7916], ["C", "2i", 0.3154, 0.9823, 0.7176], ["C", "2i", 0.3627, 0.6791, 0.6684], ["C", "2i", 0.3519, 0.9147, 0.5935], ["C", "2i", 0.3799, 0.7653, 0.5709], ["H", "2i", 0.1373, 0.671, 0.167], ["H", "2i", 0.0822, 0.3008, 0.4772], ["H", "2i", 0.1208, 0.0547, 0.4252], ["H", "2i", 0.088, 0.4688, 0.3246], ["H", "2i", 0.1988, 0.9468, 0.2032], ["H", "2i", 0.1605, 0.3793, 0.0958], ["H", "2i", 0.3312, 0.6541, 0.1333], ["H", "2i", 0.2589, 0.8822, 0.0183], ["H", "2i", 0.2369, 0.1854, 0.9318], ["H", "2i", 0.303, 0.6821, 0.869], ["H", "2i", 0.2948, 0.099, 0.7337], ["H", "2i", 0.381, 0.5619, 0.6484], ["H", "2i", 0.3609, 0.9773, 0.5142], ["H", "2i", 0.3185, 0.3819, 0.8058], ["H", "2i", 0.5415, 0.482, 0.0938], ["O", "2i", 0.2117, 0.6702, 0.0955], ["O", "2i", 0.5584, 0.5892, 0.1364], ["N", "2i", 0.1106, 0.265, 0.3808], ["Cl", "2i", 0.0558, 0.2962, 0.6784], ["Cl", "2i", 0.4438, 0.6887, 0.4195]], "relaxed_in": "r²SCAN+rVV10", "starting_structure": "a measured one from the Crystallography Open Database"}, "ground_state": {"method": "r²SCAN+rVV10", "program": "dft", "energy_above_hull_meV_per_atom": 182, "magnetic_order": "none"}, "notes_on_the_results": {"notes": ["Electrons, whose edge lies at the zone-boundary point k = (0.5, 0, 0): 2.30 mₑ at 15° from [1−1−1], 3.22 at 13° from [111] and 62 at 8° from [01−1], with a harmonic mean of 3.94. Their density-of-states mass, with all bands and valleys, is 4.39 mₑ. At the edge's own wavevector, the next band lies 0.69 eV higher. Among the states within 0.1 eV of the edge, that vertical distance falls to about 0.40 eV.", "The valence band comes within 0.02 eV of its top at the zone-boundary point k = (0.5, 0, 0) too.", "Holes, whose edge lies at the zone-boundary point k = (0.5, −0.5, 0.5): 5.89 mₑ at 10° from [1−1−1], 10.9 at 17° from the normal to the bc plane and 190 at 10° from [01−1], with a harmonic mean of 11.3. Their band comes within 0.02 eV of that edge at the zone-boundary point k = (0.5, 0, 0), where the gap counts as direct. Their density-of-states mass, with all bands and valleys, is 9.09 mₑ. At the edge's own wavevector, the next band lies 0.39 eV lower. Among the states within 0.1 eV of the edge, that vertical distance falls to about 0.26 eV.", "The remaining notes are on the crystal's structure and ground state.", "The crystal's relaxation moved far from the starting structure.", "Its volume ends 7% smaller than in the measured structure from which it began. The calculation leaves out thermal and zero-point expansion.", "Started from a learned potential's guess instead, DFT relaxes the crystal into another form, with space group P-1 and 10.12 Å³ per atom, which is 5 meV per atom lower."], "on_the_method": {"known_error": "We have no test on crystals of molecules or on bands as narrow as its electrons' and holes', whose masses depend strongly on the functional, and whose real carriers often hop as small polarons."}}, "run_times": {"this_property": ["r²SCAN+rVV10 single point with band energies, 5 runs (66 atoms, 18 k-points): from 15 s (bands at 42 k-points) to 98 s (bands at 205 k-points) on 16 vCPUs, summing to 4.7 min.", "BoltzTraP2, band interpolation and Boltzmann transport (66 atoms, 4 bands, 498 irreducible k-points): 4 s on 4 vCPUs (AMD EPYC).", "Together these used 75 vCPU-minutes."]}}